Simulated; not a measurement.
{"fragment": "AlCl4", "formula": "AlCl4", "face": "CoAl(110)", "about": "Part of a network of reactions for the thermal atomic layer deposition of CoAl on itself. The slab was cut from the crystal at rev-vdW-DF2's lattice (a = 2.839 Å), and is 6.2 Å thick, with its lowest 50% of atoms held and Al and Co outermost. It's the face that NiAl and RhAl have lowest in rev-vdW-DF2, and its surface energy is 5% above that of CoAl's own lowest, (210), at the middle of the film's range of chemical potentials. In rev-vdW-DF2's tests of this slab with Cl, CO and an adatom, a finer k-mesh than the energies' moved an energy of adsorption by up to 0.02 eV (0.8%), a wider cell (where the site was the same) by 0.006 eV (0.3%), and more held layers by 0.04 eV (1.9%), where the percentages are of those energies' mean size. The clean slab has no moment in rev-vdW-DF2, but r²SCAN+rVV10 has a magnetic state that is 41 meV an atom lower, which isn't used.", "method": "Plane-wave PAW DFT. rev-vdW-DF2 made the structures and vibrations, from starts that learned potentials proposed, and r²SCAN+rVV10, optB88-vdW and RPBE are single points on those structures. optB88-vdW is close kin to rev-vdW-DF2, so their agreement shows little, and RPBE has no dispersion, so it binds large fragments too weakly. A star marks what is adsorbed. Each fragment is alone in its cell on a clean face, where a film that grows is crowded and rough. Energies are electronic, with no zero-point energy unless they say so. The slab is Al32Co32, with its lowest 32 atoms held, in a cell of 0.91 nm² by 25 Å, with a dipole correction. Its k-mesh is 2×2 shifted for structures and 3×3 shifted for energies, which are extrapolated from a Gaussian smearing of 0.2 eV. Each energy had a search for lower electronic states. rev-vdW-DF2's also tested for a magnet, and the other methods have spin only where it found one. Free molecules and solids were relaxed in rev-vdW-DF2 too, in cells and meshes of their own, and each method has one cutoff for them and the slab. Atoms count as bonded within 1.22 times the sum of their covalent radii plus 0.1 Å, and hollows of different stacking aren't told apart. Wavenumbers are with the slab held still, so by the reduced mass the stretch of a bond to one of its atoms is too low, by up to about half where that atom is much the lighter.", "search": "The learned potential PET-MAD relaxed 112 starts, which were made by docking it at random sites. It then tried 96 changes to the lowest. Another learned potential relaxed 144 more starts. DFT relaxed 7 of the proposed structures. Its state came from none of those searches' starts, but from a second search or a saddle's descent.", "known_errors": ["Against 9 binding energies of H, O and small molecules on Ru, Rh and Ir, derived from measurements, the mean absolute error was 0.33 eV (29% of the mean size) in rev-vdW-DF2, 0.49 (43%) in r²SCAN+rVV10, 0.33 (29%) in optB88-vdW and 0.29 (25%) in RPBE. In rev-vdW-DF2, all of them were too strong. RPBE's error is mostly that of NH₃ and two alkanes, which it binds too weakly or not at all. In rev-vdW-DF2, 7 differences between them of over 0.2 eV (0.61 on average) were 25% off, and 100% had the right sign. So rev-vdW-DF2 missed our pass mark (0.2 eV and 25%, with differences under 50% off and 85% right in sign). Trends between faces are barely tested. No measured case had a halogen, a precursor or a large ligand, or was on Mo or a compound.", "In all 26 whole reactions that were checked against tabulated enthalpies (of metal halides, carbonyls and RuO₄), all four methods put the way from the gaseous precursor to the film too far uphill, by a mean 1.6 to 1.9 eV a molecule (47% to 57% of the mean size). Their spread doesn't show this error, and how it's shared among the steps is unknown.", "A random 75 early fragments were searched again, about three times as hard and from another seed. In rev-vdW-DF2 that found a state over 0.1 eV lower (3% of a mean formation energy) in 6 of them, by at most 0.8 eV. The larger ones among them had had about 50 to 65 starts on PET-MAD, where later ones have 112."], "first_starts_that_became_something_else_on_PET-MAD": {"AlCl2* + 2 Cl*": 45, "AlCl3* + Cl*": 35, "AlCl* + 3 Cl*": 2}, "formation_energy_eV": {"reaction": "Al(solid) + 4 HCl(g) → AlCl4* + 2 H2(g)", "rev-vdW-DF2": -6.56, "r²SCAN+rVV10": -7.04, "optB88-vdW": -6.78, "RPBE": -4.78, "range": "2.26 eV, 36% of their mean size (0.48 eV without RPBE)", "signs": "agree"}, "in_rev-vdW-DF2": {"bonded": "Al to 2 Al and 2 Co; Cl to 1 Al and 2 Co (×2)", "bonds_to_the_slab_Å": {"Al1–Co(s)": [2.47, 2.47], "Al1–Al(s)": [2.85, 2.86], "Cl3–Co(s)": [2.31, 2.38], "Cl3–Al(s)": [2.44], "Cl4–Co(s)": [2.31, 2.38], "Cl4–Al(s)": [2.44]}, "own_bonds_Å": {"Al1–Cl2": 2.14, "Al1–Cl5": 2.15}, "bader_charge_e": -0.95, "bader_charges_e": {"Al1": 1.95, "Cl2": -0.79, "Cl3": -0.65, "Cl4": -0.65, "Cl5": -0.79}, "work_function_eV": {"clean": 5.0, "with_it": 5.52}, "d_band_centre_of_the_bonded_atoms_when_clean_eV": -0.72, "largest_move_of_a_slab_atom_Å": 0.16, "wavenumbers_cm-1": "29 62 72 100 104 112 112 145 148 159 203 226 228 444 506", "poses_and_their_eV_above_it_on_the_structures_mesh": [["Al to 2 Al and 2 Co; Cl to 1 Al and 2 Co (×2)", 0.0], ["Cl to 1 Co (×2)", 0.68]], "structure_Å": "Al1 0.00 0.00 1.96; Cl2 1.50 -0.94 3.16; Cl3 1.31 2.66 1.74; Cl4 -1.31 -2.67 1.74; Cl5 -1.52 0.95 3.13; Al(s) 1.68 -1.19 -0.03; Al(s) -1.68 1.18 -0.03; Co(s) -0.86 -1.16 -0.05; Co(s) 0.86 1.16 -0.05; Al(s) -0.11 3.54 -0.04; Co(s) 2.45 3.36 -0.15; Al(s) 0.11 -3.55 -0.04; Co(s) -2.45 -3.36 -0.15"}, "doubts": ["Some of these results are doubtful; see the notes after them."], "notes_on_the_results": {"doubts": ["It is 0.68 eV higher in rev-vdW-DF2 in the lowest pose found with no bond past the usual limit.", "In DFT 2 of its 7 starts didn't stay whole, and the lowest of those became AlCl2* + 2 Cl*, so this minimum may be a high and short-lived one, whose energy is no guide to how strongly the face binds it."]}, "run_times": ["a search for a fragment's poses with the learned potential PET-MAD (69 atoms): 872 s on 16 vCPUs (AMD EPYC).", "relaxations with a learned potential, and not DFT (69 atoms): 26 s on one shared H100.", "rev-vdW-DF2 relaxation of a slab, 8 runs (64 to 69 atoms): 17 to 122 s each on 16 vCPUs (AMD EPYC).", "rev-vdW-DF2 single point on a slab, with a search for lower electronic states, 3 runs (64 to 69 atoms): 11 to 388 s each on 16 vCPUs (AMD EPYC, Intel Xeon).", "r²SCAN+rVV10 single point on a slab, with a search for lower electronic states, 2 runs (64 to 69 atoms): 66 to 107 s each on 16 vCPUs (AMD EPYC).", "optB88-vdW single point on a slab, with a search for lower electronic states, 2 runs (64 to 69 atoms): 23 to 31 s each on 16 vCPUs (AMD EPYC).", "RPBE single point on a slab, with a search for lower electronic states, 2 runs (64 to 69 atoms): 18 to 31 s each on 16 vCPUs (AMD EPYC, Intel Xeon).", "rev-vdW-DF2 force constants of an adsorbate by finite differences in the DFT code (69 atoms): 200 s on 16 vCPUs (AMD EPYC)."]}